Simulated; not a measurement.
{"formula": "Cd4BeTe5", "space_group": "I-4", "property": "Bader charges", "method": {"name": "r²SCAN+rVV10, with Bader's analysis of the density", "program": "our DFT code", "known_error": "In our tests on over 100 crystals, our DFT code's and VASP's mean charges of an element differed by 0.01 e in the median, and by about 0.3 e at most, in perchlorates, where our DFT code's match a calculation with all the electrons."}, "notes": ["Sites are numbered by element in the order of the structure's list, and are given only where an element's atoms differ by 0.05 e or more.", "A Bader charge is not an oxidation state: in a salt it's usually smaller, and in an alloy it also counts how the atoms share the space.", "Our own script averages the atoms' charges, and gives any maximum of the density on a bond between two like atoms of a non-metal or metalloid to those atoms.", "The values leave out spin–orbit coupling.", "The remaining notes are on the crystal's structure and ground state.", "The gap in r²SCAN+rVV10 is typically 20 to 30% too narrow, by our tests.", "With spin–orbit coupling a gap in r²SCAN+rVV10 is usually too narrow, so it needn't be nearer the real one than the gap without."], "values": {"mean_charges_e": {"Cd": 0.6, "Be": 1.55, "Te": -0.79}, "charges_of_unlike_sites_e": {"Te1": -0.61, "Te2": -0.83}, "mean_basin_volumes_Å3": {"Cd": 24.2, "Be": 3.1, "Te": 43.3}}, "structure": {"cell": {"a": 9.977, "c": 6.362}, "sites": [["Cd", "8g", 0.1027, 0.2914, 0.4993], ["Be", "2a", 0, 0, 0], ["Te", "2c", 0, 0.5, 0.25], ["Te", "8g", 0.0872, 0.817, 0.7801]], "relaxed_in": "r²SCAN+rVV10", "starting_structure": "a calculated one, made by putting other elements into a structure from the Materials Project or the Crystallography Open Database and relaxing it with the learned potential PET-OMat"}, "ground_state": {"method": "r²SCAN+rVV10", "program": "our DFT code", "energy_above_hull_meV_per_atom": 11, "magnetic_order": "none"}, "run_times": {"this_property": ["Our DFT code, r²SCAN+rVV10 single point with Bader charges (10 atoms, 160 k-points): 46 s on 4 vCPUs (AMD EPYC)."]}}